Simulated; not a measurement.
{"formula": "Tl3NbSe4", "space_group": "I-43m", "property": "refractive index and optical absorption", "method": {"name": "r²SCAN+rVV10 by independent particles, moved to HSE06's gap, without excitons, local fields, phonons or spin–orbit coupling", "program": "dft", "known_error": "In our tests on 54 crystals with direct gaps over 1.2 eV, it missed the refractive index measured below the gap by 3% on average, while Abbe numbers were about a quarter too high, and absorption near the edge was often only half the measured."}, "notes": ["If p, d or f levels of Tl form a band edge, spin–orbit coupling mixes them, which can brighten a weak or forbidden transition, though not one that parity forbids.", "The onsets share the error of HSE06's gap. In our tests on 56 compounds of Tl, Pb or Bi, HSE06 without spin–orbit coupling missed the measured gap by 0.5 eV on average, and was usually too wide.", "The remaining notes are on the crystal's structure and ground state.", "The gap in r²SCAN+rVV10 is typically 20 to 30% too narrow, by our tests.", "With spin–orbit coupling a gap in r²SCAN+rVV10 is usually too narrow, so it needn't be nearer the real one than the gap without."], "caution": "Some of these results are doubtful; see the notes after them.", "values": {"refractive_index_at_long_wavelengths": 2.83, "electronic_permittivity": 8.01, "refractive_index_at_589_nm": 3.19, "abbe_number": null, "onset_of_direct_absorption_at_1_per_μm_eV": 2.62, "onset_above_band_gap_eV": 0.01, "onset_of_direct_absorption_at_10_per_μm_eV": 2.94, "direct_absorption_at_589_nm_per_μm": 0, "efficiency_of_an_ideal_solar_cell_0.5_μm_thick_by_direct_absorption_percent": 10.1}, "structure": {"cell": {"a": 7.858}, "sites": [["Tl", "6b", 0, 0.5, 0.5], ["Nb", "2a", 0, 0, 0], ["Se", "8c", 0.1768, 0.1768, 0.1768]], "relaxed_in": "r²SCAN+rVV10", "starting_structure": "a calculated one from the Materials Project"}, "ground_state": {"method": "r²SCAN+rVV10", "program": "dft", "energy_above_hull_meV_per_atom": 0, "magnetic_order": "none"}, "notes_on_the_results": {"notes": ["Every transition is moved up by 0.44 eV, which makes the least direct gap 2.61 eV, as in HSE06. That is also its band gap.", "The transition across r²SCAN+rVV10's least direct gap, at N, is weak: its Kane energy 2|p|²/m is 0.58 eV, as a mean over polarisations. The first transition at that point whose mean Kane energy is 1 eV or more lies 0.72 eV higher.", "Up to 10 eV, the mean ε₂, smoothed, has peaks of 18 at 3.5 eV, 11 at 5.2 eV and 2.2 at 8.9 eV.", "The index rises by 0.4376 from 656 to 486 nm, for an Abbe number of 5.0, which doesn't count, since the crystal absorbs at or near those wavelengths.", "Sunlight (AM1.5G) offers 4.9 mA/cm² above the band gap of 2.61 eV, of which a film 500 nm thick on a mirror, with no reflection at its front, absorbs 4.8. With only the radiative loss of a perfect absorber with that gap, a film's efficiency would be 10.1%.", "Spin–orbit coupling, which is left out, narrows the least direct gap by 0.19 eV, and may move the onsets by as much. A solar cell's efficiency could be far from this one."]}, "run_times": {"this_property": ["HSE06 single point (8 atoms, 32 k-points): 13 s on 16 vCPUs (Intel Xeon).", "r²SCAN+rVV10 single point with independent-particle optics, 2 runs (8 atoms, 4×4×4 k-mesh): 18 s (1 k-point for the optics, 21 empty bands) and 67 s (48 empty bands) on 4 vCPUs (AMD EPYC).", "Together these used 9.1 vCPU-minutes."]}}